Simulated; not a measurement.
{"formula": "PbTiOF4", "space_group": "Pbcm", "property": "relaxed structure and formation energy", "method": {"name": "r²SCAN+rVV10", "program": "dft", "known_error": "On layered crystals in our tests, it missed measured formation enthalpies by 0.08 eV per atom and volumes by 1.9% on average; but in 131 F-rich crystals, r²SCAN+rVV10, mostly without a U, made every volume smaller than the measured one, by 6% on average. Its competing phases and elements may have used any of our builds. Put on one zero, their energies agreed within 0.13 meV per atom in nine of ten, but about one magnetic run in fifty ended in another state."}, "notes": ["A learned potential took the relaxation's first steps, and DFT finished it. No distortion of lower symmetry was looked for, except any that an order of spins or orbitals brings, so the crystal may be unstable against one.", "The values with spin–orbit coupling rest on a further run, with no atom moved. All the others leave it out. In our tests on four compounds of Pb, formation energies lay 0.12 eV per atom below measured enthalpies on average without the coupling, and 0.03 below with it.", "The hull is built from a list of measured and predicted phases of these elements, in the same method. Most of those were relaxed by a learned potential and then loosely by DFT, which in a few left the potential's cell as it was.", "In our tests the cohesive energies of 22 transition metals missed by 0.4 eV per atom on average, and a compound carries its elements' errors in proportion.", "Without spin–orbit coupling, which lowers free atoms of Tl, Pb, Bi and Po, the cohesive energy is too high.", "A label such as F1 counts that element's sites, in the structure's order.", "Our list of phases has no other structure of this formula, so none was compared.", "In a wide-gap oxide of Ti, V, Nb, Ta, Mo or W, the gap in r²SCAN+rVV10 is typically 0 to 15% below the measured edge of absorption, by our tests."], "values": {"formation_energy_eV_per_atom": -3.21, "energy_above_hull_meV_per_atom": 0, "cohesive_energy_eV_per_atom": 5.27, "band_gap_eV": 3.99, "gap_is_direct": true, "least_direct_gap_eV": 3.99, "density_g_per_cm3": 6.31, "volume_Å3_per_atom": 13.05, "magnetic_order": "none", "formation_energy_with_spin_orbit_eV_per_atom": -3.155, "band_gap_with_spin_orbit_eV": 3.97, "least_direct_gap_with_spin_orbit_eV": 3.97, "dimensions_of_bonding": 2, "is_polar": false, "nearest_neighbours_Å": {"Ti–O": 1.84, "Ti–F": 1.88, "Pb–F": 2.38}, "neighbours": {"Pb": "7 F at 2.38 to 2.89 Å and 2 O at 2.94 Å [1 more F at 3.03 Å]", "Ti": "2 O at 1.84 Å and 4 F (2 at 1.88 and 2 at 2.01 Å) [TiO₂F₄ octahedron, angles 81 to 97°]", "O": "2 Ti at 1.84 Å (134° apart) and 2 Pb at 2.94 Å", "F1": "1 Ti at 1.88 Å and 1 Pb at 2.44 Å (Ti–F–Pb 145°)", "F2": "1 Ti at 1.88 Å and 2 Pb at 2.89 Å", "F3": "1 Ti at 2.01 Å and 2 Pb at 2.38 and 2.67 Å"}, "shortest_distances_of_other_pairs_Å": {"Ti–Ti": 3.38, "Pb–Ti": 3.63}, "lowest_mixture_of_other_formulas": [{"formula": "PbTiF6", "space_group": "R-3m", "share_of_atoms": 0.571, "formation_energy_eV_per_atom": -3.321, "structure_is_by_analogy": true}, {"formula": "PbF2", "space_group": "Pnma", "share_of_atoms": 0.214, "formation_energy_eV_per_atom": -2.591, "structure_is_from": "the Materials Project"}, {"formula": "TiO2", "space_group": "Pbcn", "share_of_atoms": 0.214, "formation_energy_eV_per_atom": -3.38, "structure_is_from": "the Materials Project"}], "energy_above_that_mixture_meV_per_atom": -33}, "structure": {"cell": {"a": 4.963, "b": 13.349, "c": 5.515}, "sites": [["Pb", "4d", 0.2155, 0.0921, 0.25], ["Ti", "4d", 0.3329, 0.8233, 0.25], ["O", "4c", 0.5229, 0.25, 0], ["F", "4d", -0.001, 0.2559, 0.25], ["F", "4d", 0.389, 0.4193, 0.25], ["F", "8e", 0.1632, 0.5812, 0.5143]], "relaxed_in": "r²SCAN+rVV10", "before_relaxation": {"source": "a guess, made by putting other elements into another crystal's structure, and relaxing or resizing it with learned potentials", "space_group": "Pbcm", "cell": {"a": 5.122, "b": 13.374, "c": 5.545}, "sites": [["Pb", "4d", 0.2105, 0.0894, 0.25], ["Ti", "4d", 0.3214, 0.8216, 0.25], ["O", "4c", 0.5393, 0.25, 0], ["F", "4d", 0.0029, 0.2557, 0.25], ["F", "4d", 0.413, 0.4195, 0.25], ["F", "8e", 0.152, 0.5814, 0.5174]]}}, "notes_on_the_results": {"notes": ["Through its 2 O and 7 F, Pb shares edges with 2 Pb and 4 Ti, and corners with 4 Pb and 3 Ti. Through its 2 O and 4 F, Ti shares edges with 4 Pb, and corners with 3 Pb and 2 Ti (Ti–O–Ti 134°).", "The strongest bonds, judged by their lengths, form layers, and the shortest contact between those is F–F at 2.84 Å. The longer bonds between the layers, of which the shortest is Pb–F at 2.89 Å, would make it count as three-dimensional if all were about 0.1 Å shorter, so calling it layered says little about how firmly the layers hold.", "The formation energy is relative to fcc Pb, ω-Ti (lower in r²SCAN+rVV10 than its usual form), O₂ molecules and F₂ molecules.", "The TiO₂ in the mixture lies 9 meV per atom below its usual form, which is in space group P4_2/mnm (COD 9001681).", "No moments survive from a start with parallel spins.", "The band gap is direct, at Γ."]}, "run_times": {"relaxation_and_ground_state": ["The learned potential PET-MAD, first guess at the structure, which DFT may not use (28 atoms): 14 s on 4 vCPUs (Intel Xeon).", "r²SCAN+rVV10 single point, 2 runs (28 atoms): 11 s (18 k-points) and 47 s (24 k-points, spin-polarised) on 4 vCPUs (Intel Xeon).", "r²SCAN+rVV10 relaxation, 2 runs (28 atoms): 15 s (100 k-points, 2 steps) and 27 s (24 k-points, 9 steps) on 16 vCPUs (Intel Xeon).", "r²SCAN+rVV10 single point with band energies (28 atoms, 24 k-points, bands at 76 k-points): 27 s on 16 vCPUs (Intel Xeon).", "r²SCAN+rVV10 single point with band energies (28 atoms, 24 k-points, bands at 6 k-points): 20 s on 4 vCPUs (Intel Xeon).", "r²SCAN+rVV10+SOC single point with band energies (28 atoms, 18 k-points, bands at 11 k-points): 20 s on 16 vCPUs (Intel Xeon).", "Together these used 30 vCPU-minutes."]}}